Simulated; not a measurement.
{"formula": "C4H12CuN10O2", "space_group": "P2_1/c", "property": "relaxed structure and formation energy", "method": {"name": "r²SCAN+rVV10", "program": "dft", "known_error": "On molecular and organic crystals with hydrogen in our tests, none with a Hubbard U, it put 14 formation energies 0.1 eV per atom below their measured enthalpies, and made volumes 5% too small, on average. Its competing phases and elements may have used one too. Put on one zero, their energies agreed within 0.13 meV per atom in nine of ten, but about one magnetic run in fifty ended in another state."}, "notes": ["The hull is built from a list of measured and predicted phases of these elements, in the same method. Most of those were relaxed by a learned potential and then loosely by DFT, which in a few left the potential's cell as it was.", "In our tests the cohesive energies of 22 transition metals missed by 0.4 eV per atom on average, and a compound carries its elements' errors in proportion.", "The formation energy leaves out zero-point energy, which matters with so much hydrogen, and in our tests those of compounds rich in N–H bonds lay 0.06 to 0.19 eV per atom below their measured enthalpies.", "An organic compound can lie far above the hull and still keep, since its bonds change only over high barriers.", "The groups are judged by their atoms' distances, and leave out bonds to metals.", "A label such as C1 counts that element's sites, in the structure's order.", "The formation energy is relative to fcc Cu, graphite, O₂ molecules, N₂ molecules and H₂ molecules.", "Our list of phases has no other structure of this formula, so none was compared.", "Without a U, the gap in r²SCAN+rVV10 of a compound with moments on an open d shell can be several times too narrow.", "r²SCAN+rVV10 can choose the wrong magnetic order, or give one to a crystal that really has none."], "caution": "Some of these results are doubtful; see the notes after them.", "values": {"formation_energy_eV_per_atom": -0.196, "energy_above_hull_meV_per_atom": 204, "cohesive_energy_eV_per_atom": 4.22, "band_gap_eV": 1.53, "gap_is_direct": false, "least_direct_gap_eV": 1.55, "density_g_per_cm3": 1.93, "volume_Å3_per_atom": 8.75, "magnetic_order": "ferromagnetic", "kind_of_order_is_decided_in_this_method": false, "net_moment_μB_per_formula_unit": 1.0, "covalent_groups_of_non_metals_per_formula_unit": {"C2H4N5": 2, "H2O": 2}, "dimensions_of_bonding": 2, "is_polar": false, "nearest_neighbours_Å": {"O–H": 0.98, "N–H": 1.02, "C–H": 1.09, "N–N": 1.31, "C–N": 1.33, "Cu–N": 2.01}, "neighbours": {"Cu": "6 N (2 at 2.01, 2 at 2.04 and 2 at 2.40 Å) [CuN₆ octahedron, uneven bonds, angles 81 to 99°]", "C1": "2 N at 1.33 and 1.34 Å (110° apart) and 1 C at 1.48 Å", "C2": "2 H at 1.09 Å (108° apart), 1 N at 1.47 Å and 1 C at 1.48 Å (N–C–C 106°)", "O": "2 H at 0.98 Å (104° apart)", "N1": "1 C at 1.33 Å, 1 N at 1.34 Å (C–N–N 105°) and 1 Cu at 2.40 Å", "N2": "1 N at 1.33 Å, 1 C at 1.34 Å (N–N–C 106°) and 1 Cu at 2.01 Å", "N3 and N5": "2 N at 1.31 to 1.34 Å (109 to 110° apart)", "N4": "2 H at 1.02 Å (108° apart), 1 C at 1.47 Å and 1 Cu at 2.04 Å (C–N–Cu 110°)", "H1 and H2": "1 C at 1.09 Å", "H3": "1 N at 1.02 Å, facing 1 O at 2.01 Å (N–H···O 152°)", "H4": "1 N at 1.02 Å, facing 1 O at 1.99 Å (N–H···O 158°)", "H5 and H6": "1 O at 0.98 Å, facing 1 N at 1.82 to 1.92 Å (O–H···N 162 to 167°)"}, "lowest_mixture_of_other_formulas": [{"formula": "C3H6N6", "space_group": "P2_1/c", "share_of_atoms": 0.517, "formation_energy_eV_per_atom": -0.23}, {"formula": "NH4CH2O2N", "space_group": "Ibam", "share_of_atoms": 0.379, "formation_energy_eV_per_atom": -0.731, "structure_is_from": "the Materials Project"}, {"formula": "N2", "space_group": "P4_2/mnm", "share_of_atoms": 0.069, "formation_energy_eV_per_atom": -0.047, "structure_is_from": "the Materials Project"}, {"formula": "Cu", "share_of_atoms": 0.035}], "energy_above_that_mixture_meV_per_atom": 204}, "measured": ["Measured at 294 K: a = 7.045 Å, b = 8.907 Å, c = 9.059 Å and β = 107.80° (Lyakhov et al., Acta Crystallographica C, 2010; COD 2017504). The relaxed volume is 6.2% smaller. In the measured cell, the relaxed fractional coordinates put every atom but H within 0.07 Å of its measured place, and every H within 0.28 Å. A measured place of H is often rough, above all where it was found with X-rays, which hardly see H and put it too near the atom that it is bonded to.", "Measured: volume 9.33 Å³/atom (294 K, diffraction)."], "structure": {"cell": {"a": 6.795, "b": 8.751, "c": 8.979, "beta": 108.06}, "sites": [["Cu", "2a", 0, 0, 0], ["C", "4e", 0.017, 0.2105, 0.7682], ["C", "4e", 0.2219, 0.2329, 0.888], ["O", "4e", 0.3923, 0.5483, 0.2234], ["N", "4e", 0.0608, 0.7288, 0.3731], ["N", "4e", 0.1173, 0.6122, 0.7032], ["N", "4e", 0.2498, 0.7087, 0.9318], ["N", "4e", 0.2671, 0.0902, 0.9798], ["N", "4e", 0.2833, 0.6133, 0.8304], ["H", "4e", 0.2151, 0.1727, 0.466], ["H", "4e", 0.3407, 0.2597, 0.8333], ["H", "4e", 0.3165, 0.012, 0.9146], ["H", "4e", 0.383, 0.1056, 0.0833], ["H", "4e", 0.3374, 0.6205, 0.1376], ["H", "4e", 0.4917, 0.0133, 0.6893]], "relaxed_in": "r²SCAN+rVV10", "before_relaxation": {"source": "a measured one from the Crystallography Open Database", "space_group": "P2_1/c", "cell": {"a": 7.045, "b": 8.907, "c": 9.059, "beta": 107.8}, "sites": [["Cu", "2a", 0, 0, 0], ["C", "4e", 0.0154, 0.2077, 0.7692], ["C", "4e", 0.2151, 0.2294, 0.8866], ["O", "4e", 0.4002, 0.5454, 0.2238], ["N", "4e", 0.0614, 0.7284, 0.3687], ["N", "4e", 0.1109, 0.61, 0.7015], ["N", "4e", 0.2449, 0.7091, 0.9255], ["N", "4e", 0.2583, 0.0899, 0.9793], ["N", "4e", 0.2743, 0.613, 0.8258], ["H", "4e", 0.2128, 0.1851, 0.4524], ["H", "4e", 0.316, 0.2467, 0.8357], ["H", "4e", 0.3176, 0.0231, 0.9331], ["H", "4e", 0.3425, 0.1101, 0.0741], ["H", "4e", 0.351, 0.608, 0.15], ["H", "4e", 0.484, 0.01, 0.698]]}}, "notes_on_the_results": {"notes": ["DFT reaches this structure both by itself and after a learned potential has taken the relaxation's first steps. No distortion of lower symmetry was looked for, except any that an order of spins or orbitals brings, so the crystal may be unstable against one.", "Another state ties with parallel spins, which are shown by convention.", "Its volume ends 6% smaller than in the measured structure from which it began. The calculation leaves out thermal and zero-point expansion.", "The strongest bonds, judged by their lengths, form layers and separate H₂O groups, and the shortest contact between those is N–H at 1.82 Å. Between atoms other than H it is O–N at 2.78 Å.", "The relaxed crystal is itself among the listed phases, and the Materials Project or the COD lists a sample in its space group.", "The magnetic order is undecided, since the lowest states are too close to rank with confidence.", "The band gap is indirect, from the zone-boundary point k = (0.5, 0, 0) to a point near k = (0, 0, 0.4). Both edges of the gap belong to the minority spin. The least direct gap within one spin lies at Γ. Here k is in the reciprocal axes of the conventional cell."]}, "run_times": {"relaxation_and_ground_state": ["The learned potential PET-MAD, first guess at the structure, which DFT may not use (58 atoms): 36 s on 4 vCPUs (AMD EPYC).", "r²SCAN+rVV10 single point, 11 runs: from 8 s (58 atoms, 16 k-points, light settings) to 22 s (116 atoms, 12 k-points, spin-polarised, light settings) on 16 vCPUs, summing to 2.8 min.", "r²SCAN+rVV10 relaxation, 5 runs (spin-polarised): from 41 s (58 atoms, 72 k-points, 2 steps) to 56 s (116 atoms, 36 k-points, 2 steps) on 16 vCPUs (AMD EPYC), summing to 4.0 min.", "r²SCAN+rVV10 single point with band energies, 3 runs (58 atoms, 72 k-points, spin-polarised): from 32 s (bands at 10 k-points) to 60 s (bands at 71 k-points) on 16 vCPUs (AMD EPYC), summing to 2.3 min.", "Together these used 2.5 vCPU-hours."]}}